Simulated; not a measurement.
{"formula": "SrCO3", "space_group": "P2_1/m", "property": "Bader charges", "method": {"name": "r²SCAN, with Bader's analysis of the density", "program": "our DFT code", "known_error": "In our tests on over 100 crystals, our DFT code's and VASP's mean charges of an element differed by 0.01 e in the median, and by about 0.3 e at most, in perchlorates, where our DFT code's match a calculation with all the electrons."}, "notes": ["A Bader charge is not an oxidation state: in a salt it's usually smaller, and in an alloy it also counts how the atoms share the space.", "Our own script averages the atoms' charges, and gives any maximum of the density on a bond between two like atoms of a non-metal or metalloid to those atoms.", "The remaining notes are on the crystal's structure and ground state.", "The gap in r²SCAN is typically 20 to 30% too narrow, by our tests."], "structure": {"cell": {"a": 4.298, "b": 5.081, "c": 6.419, "beta": 108.22}, "sites": [["Sr", "2e", 0.1082, 0.25, 0.2723], ["C", "2e", 0.5014, 0.25, 0.746], ["O", "2e", 0.8029, 0.25, 0.8683], ["O", "4f", 0.3554, 0.0307, 0.6786]], "relaxed_in": "r²SCAN", "starting_structure": "a calculated one from the Open Quantum Materials Database"}, "values": {"mean_charges_e": {"Sr": 1.7, "C": 2.34, "O": -1.35}, "mean_basin_volumes_Å3": {"Sr": 16.7, "C": 3.4, "O": 15.5}}, "ground_state": {"method": "r²SCAN", "program": "our DFT code", "energy_above_hull_meV_per_atom": 18, "magnetic_order": "none"}, "notes_on_the_results": {"notes": ["The remaining notes are on the crystal's structure and ground state.", "The crystal's relaxation began in space group P2_1/c with 20 atoms in the primitive cell, and ended within 0.03 Å of the higher symmetry of space group P2_1/m.", "The crystal lies 18 meV per atom above another structure of this formula, a measured one (COD 9008198) in space group Pnma."]}, "run_times": {"this_property": ["Our DFT code, r²SCAN single point with Bader charges (10 atoms, 270 k-points): 18 s on 4 vCPUs (Intel Xeon)."]}}